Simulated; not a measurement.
{"formula": "Ba2Pd3Sn", "space_group": "R-3m", "property": "orbital make-up of the electronic states", "method": {"name": "r²SCAN, with Löwdin's projections of the states", "program": "our DFT code", "known_error": "In our tests on 61 crystals, our DFT code and VASP agreed within 0.05 eV on a centre and 1 point on a share nine times in ten, but another choice of orbitals often changes a share by 10 to 60% of itself, and typically moves a centre by 0.1 eV, or by 0.3 for an early metal's d and 0.7 for a metal's p."}, "notes": ["Our DFT code projects the states on free atoms' orbitals, made orthogonal by Löwdin's method, and our own script averages over energy, so counts and shares are approximate.", "A shell's centre is the mean energy of the middle 80% of its filled states, over all its element's atoms, and its marks are the means around their 10% and 90% points. Its count includes its share of the bonds, so a formally empty shell has one too.", "Energies are from the Fermi level, and states are counted down to −12 eV, or −17 for Ba 5p, Sn 5s and Sn 5p. A shell may have gaps between its marks, so its centre is a mean and needn't be a level. Weight in a distant band can pull a mark far out, and the centre too.", "Densities of states are of both spins, and are converged to about 5%, except beside narrow peaks and in dips. Those at the Fermi level are averaged over about 0.1 eV, so beside a steep edge they take in its tail.", "The rest of the states lies in shells that aren't named, such as most elements' outer s, or in no orbital, as between the atoms. Most metals' empty p shells aren't projected on, so their neighbours' counts and shares take in part of that weight.", "The empty d shell of Ba is projected on for the shares, and not for the counts.", "The d shell of Ba is wide enough to take in part of the neighbours' states, so its weight at the Fermi level can be too high.", "These states are calculated without spin–orbit coupling, which would split Ba 5p and Sn 5p."], "values": {"filled_shells": {"Ba 5p": {"electrons_per_atom": 6.0, "centre_eV": -14.03, "lower_mark_eV": -14.7, "upper_mark_eV": -13.1}, "Pd 4d": {"electrons_per_atom": 9.5, "centre_eV": -2.92, "lower_mark_eV": -3.9, "upper_mark_eV": -2.0}, "Sn 5s": {"electrons_per_atom": 1.5, "centre_eV": -7.75, "lower_mark_eV": -8.4, "upper_mark_eV": -3.8}, "Sn 5p": {"electrons_per_atom": 3.4, "centre_eV": -2.53, "lower_mark_eV": -4.9, "upper_mark_eV": -0.5}}, "states_at_the_fermi_level_per_eV_per_atom": 0.72, "mean_states_per_eV_per_atom_in_ranges_from_the_fermi_level": {"−1.5 to 0 eV": 0.42, "−0.3 to 0 eV": 0.47, "0 to 0.3 eV": 0.67, "0 to 1.5 eV": 0.55}, "shares_at_the_fermi_level_percent": {"Ba 5d": 39, "Pd 4d": 27, "Sn 5p": 11, "Sn 5s": 3, "the rest": 19}, "states_at_the_fermi_level_per_eV_per_atom_of_its_element": {"Ba 5d": 0.86, "Pd 4d": 0.39, "Sn 5s": 0.15, "Sn 5p": 0.48}}, "structure": {"cell": {"a": 6.127, "c": 13.196}, "sites": [["Ba", "6c", 0, 0, 0.3714], ["Pd", "9d", 0.5, 0, 0.5], ["Sn", "3a", 0, 0, 0]], "relaxed_in": "r²SCAN", "starting_structure": "a calculated one from the Alexandria database"}, "ground_state": {"method": "r²SCAN", "program": "our DFT code", "energy_above_hull_meV_per_atom": 99, "magnetic_order": "none"}, "notes_on_the_results": {"notes": ["Within 1.5 eV of the Fermi level the density of states, per eV and atom and averaged over about 0.1 eV, is highest (0.75) at +0.05 eV. Within 1.5 eV of the Fermi level it is lowest (0.33) at −0.25 eV."]}, "run_times": {"this_property": ["Our DFT code, r²SCAN single point with density of states, 2 runs (6 atoms, 7×7×7 k-mesh, 14×14×14 k-mesh for the density of states): 14 to 22 s each on 16 vCPUs (AMD EPYC).", "Of these, the runs added for the analysis of the shells (methods run: r²SCAN) used 5.9 vCPU-minutes.", "Of these, the runs added for the analysis of the Fermi level (methods run: r²SCAN) used 3.7 vCPU-minutes.", "A calculation may also rest on runs that weren't added for it."]}}